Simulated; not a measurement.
{"formula": "V3Au", "space_group": "Pm-3n", "property": "surface energy and work function", "of": {"face": "(1 1 0)", "terminations": ["Au, with V at 0.86 Å beneath it as cut", "V, with V at 0.87 Å and V at 1.73 Å beneath it as cut"]}, "method": {"name": "r²SCAN on a slab", "program": "dft", "known_error": "In our r²SCAN tests on four faces of Fe and Ni, work functions were 0.25 to 1.0 eV too low, and Fe's mean surface energy matched measurement; other magnets' are untested."}, "notes": ["The slab was started in the crystal's magnetic order, and no other was tried at the face.", "The surface stress is rough: in our test on one face of a metal, it went from 0.8 to 1.9 N/m with the mesh and the thickness.", "The moments are sizes, for each element's outermost atoms, however deep those lie. Each is within a sphere whose radius is about 0.4 of its atom's shortest bond, so a change in that bond at the face changes the value by that alone.", "The cut breaks 35.7 V–Au (2.72 to 2.74 Å) and 29.7 V–V (2.44 to 3.00 Å) bonds per nm², for the two new faces together.", "The slab's two sides differ, so its energy and stress are their means, and any pair of numbers is in the order of the terminations.", "The slab is bare and stoichiometric. A learned potential (PET-OMat) chose its cut and starting positions, from which r²SCAN relaxed it, with its middle held. A reconstruction may have been missed, and no other thickness was tried.", "The values leave out spin–orbit coupling.", "The remaining notes are on the crystal's structure and ground state.", "r²SCAN can give a metal moments that are too large, or that the real one lacks, and can choose the wrong order."], "caution": "The crystal's structure or ground state is in some doubt; see the notes after the results.", "structure": {"cell": {"a": 4.884}, "sites": [["V", "6c", 0.25, 0, 0.5], ["Au", "2a", 0, 0, 0]], "relaxed_in": "r²SCAN", "starting_structure": "a calculated one from the Materials Project", "slab": {"atoms": 24, "thickness_A": 10.4, "surface_cell": {"a": 4.88, "b": 6.89, "gamma": 89.5}}}, "values": {"mean_surface_energy_J_per_m2": 2.43, "work_function_eV": [4.29, 3.79], "mean_tensile_surface_stress_averaged_over_directions_N_per_m": 2.0, "outer_atoms_move_out_from_slab_middle_A": [{"Au": 0.03}, {"V": 0.01}], "moment_within_spheres_of_topmost_atoms_μB": [{"V": 2.08}, {"V": 2.07}], "their_moment_within_spheres_in_the_crystal_μB": [{"V": 1.15}, {"V": 1.15}]}, "ground_state": {"method": "r²SCAN", "program": "dft", "energy_above_hull_meV_per_atom": 0, "magnetic_order": "antiferromagnetic"}, "notes_on_the_results": {"notes": ["Another cut of this face gives 2.43 J/m².", "The remaining notes are on the crystal's structure and ground state.", "In its magnetic order, a distortion strains the crystal by up to 0.6%, which is averaged out in the structure that is given."]}, "run_times": {"this_property": ["The learned potential PET-OMat, first guess at the structure, which DFT may not use (8 atoms): 7 s on 4 vCPUs (Intel Xeon).", "The learned potential PET-OMat, screening and relaxations of candidate slabs, 3 runs (at most 96 atoms): from 33 s (1 face) to 93 s (8 faces) on 16 vCPUs (Intel Xeon), summing to 3.1 min.", "r²SCAN relaxation in a fixed cell, 6 runs (spin-polarised, cell with vacuum): from 13 min (32 atoms, 36 k-points, 5 steps) to 2.1 h (48 atoms, 36 k-points, 7 steps) on 16 vCPUs (AMD EPYC), summing to 5.9 h.", "r²SCAN single point, 10 runs (spin-polarised): from 2.2 min (8 atoms, 2,016 k-points) to 22 min (24 atoms, 144 k-points, cell with vacuum) on 16 vCPUs, summing to 1.7 h.", "r²SCAN single point (48 atoms, 72 k-points, spin-polarised, cell with vacuum): 15 min on 32 vCPUs (AMD EPYC).", "r²SCAN relaxation in a fixed cell, unfinished (64 atoms, 24 k-points, spin-polarised, cell with vacuum): 7.0 h on 16 vCPUs (Intel Xeon).", "Together these used 242 vCPU-hours.", "These runs were for 7 cuts of its faces together."]}}